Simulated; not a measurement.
{"material": "amorphous Zr₀.₈Hf₀.₂O₂ on monolayer MoTe₂", "family": "amorphous insulators on monolayer channels", "design": {"channel": "MoTe2", "host": "Zr", "guest": "Hf", "share": 0.2, "nitrogen": 0}, "what": "one periodic stack of amorphous Zr₀.₈Hf₀.₂O₂ and monolayer MoTe₂, with two interfaces", "formula": "Hf9Mo12Zr36H8O94Te24", "method": "A stack is periodic, with one perfect trigonal prismatic sheet of 12 formula units between the two faces of a film of the insulator. The film was melted and quenched alone by the learned potential PET-MAD, with every mass set to 25 u, and four hydrogens on each face, which extra anions balance (two H₂O in an oxide). Restraints kept it within 21 Å, the anions apart, and each hydrogen on an anion near its face. That potential, with D3's dispersion, laid the sheet on the film and set the stack's height. Then r²SCAN+rVV10 relaxed its atoms for up to about eight steps at Γ, and r²SCAN at one other k-point lined up the sheet and the film's middle by the potentials at their atoms. The insulator's edges are medians over 6 cells of the glass alone, which PET-MAD quenched and r²SCAN relaxed. They are from PBE0 with 1/ε∞ of exact exchange, in one snapshot of PET-MAD's zero-point and 300 K vibrations. The sheet is cut from the 2H crystal, as r²SCAN+rVV10 relaxes that. Its edges are the free sheet's in HSE06, each moved as spin–orbit coupling moves r²SCAN's. The code is our DFT code, but for the crystal, the spin–orbit shifts and the glass's ε∞, which are VASP's.", "check_against_measurements": {"summary": "This method failed its check, against 20 barriers for holes by photoemission on MoS₂ and WS₂ of one or more layers. A change of insulator was 1.31 eV off (root mean square), where 0.5 was allowed and predicting no change gives 1.28. The values were 1.0 eV off, and the worst, one each of TiO₂ and ZnO, 2.5 eV. Three changes of channel on silica were 0.95 eV off, against 0.57. Six conduction edges by internal photoemission were from 0.4 eV too low to 1.4 eV too high. These figures are from before hydrogen was tethered to the anions in the melt. The channel's gap, which the barrier for electrons subtracts, is unchecked, as are the density, the permittivity and the bonds.", "properties": {}}, "caveats": ["The barriers rest on the dipoles of the film's faces, which the potential and the assumed amount of hydrogen set, and the standard errors leave that out. The potential feels no long-range field, and nothing keeps a film unpolarised. So a stack's barriers are for the film's middle, between faces whose own can differ by 2 eV. An insulator that is grown on a sheet may meet it quite differently, and its screening of the sheet's gap isn't included.", "A stack has a gap if r²SCAN gives it over 0.3 eV at its one k-point. The others are averaged in, and the mean is unsound if they are the majority.", "By our own rule, a cell is partly crystallised if its cations' strongest Bragg peak is over half a perfect crystal's. Glassy ones have 0.15 to 0.4 of it, and some lie between.", "The hybrid's gaps of these glasses can miss those of real films by about 2 eV either way. Silica's is 9.9 eV against a measured 8.9 (Afanas'ev and Stesmans, 2000).", "The quick quench leaves defects in some films, such as molecules of water, or silicon with under four anions."], "this_stack": {"electron_barrier_ev": 1.017, "hole_barrier_ev": 3.134, "r2scan_gap_at_one_k_point_ev": 1.518}, "mean_of_all_stacks": {"electron_barrier_ev": 1.319, "hole_barrier_ev": 2.832, "percent_with_a_gap": 100.0}, "partly_crystallised": false, "strongest_bragg_peak_of_the_cations": 0.257, "closest_pair_across_without_hydrogen": {"atoms": "Te–O", "angstrom": 3.12}, "hydrogens_on_no_anion": 0, "quench_ps": 13.8, "structure_from_learned_potential": {"lattice_angstrom": [[12.271, 0.0, 0.0], [-6.135, 10.627, 0.0], [0.0, 0.0, 24.883]], "sites_fractional": [["Mo", 0.177, 0.6853, 0.0705], ["Te", 0.8432, 0.3516, 0.9981], ["Te", 0.8439, 0.3523, 0.1412], ["Mo", 0.3439, 0.0188, 0.0705], ["Te", 0.0112, 0.6891, 0.9992], ["Te", 0.0099, 0.6844, 0.1428], ["Mo", 0.177, 0.1864, 0.0704], ["Te", 0.8446, 0.8523, 0.9987], ["Te", 0.842, 0.852, 0.1433], ["Mo", 0.3446, 0.5201, 0.0693], ["Te", 0.0105, 0.1849, 0.998], ["Te", 0.0108, 0.1865, 0.1429], ["Mo", 0.5105, 0.852, 0.0702], ["Te", 0.1773, 0.5195, 0.9976], ["Te", 0.1779, 0.5181, 0.1421], ["Mo", 0.5123, 0.3517, 0.0684], ["Te", 0.1757, 0.0186, 0.9995], ["Te", 0.1781, 0.0207, 0.1432], ["Mo", 0.6768, 0.6853, 0.0702], ["Te", 0.3436, 0.3516, 0.9972], ["Te", 0.348, 0.3543, 0.1397], ["Mo", 0.8442, 0.0192, 0.0706], ["Te", 0.511, 0.6861, 0.9976], ["Te", 0.5102, 0.6854, 0.1425], ["Mo", 0.6763, 0.1843, 0.0698], ["Te", 0.3431, 0.8517, 0.998], ["Te", 0.3438, 0.8518, 0.1425], ["Mo", 0.8438, 0.5197, 0.0698], ["Te", 0.5095, 0.1828, 0.997], ["Te", 0.5111, 0.1861, 0.1419], ["Mo", 0.0099, 0.853, 0.072], ["Te", 0.6782, 0.5197, 0.9969], ["Te", 0.6766, 0.5178, 0.1418], ["Mo", 0.0113, 0.3522, 0.0699], ["Te", 0.6772, 0.0178, 0.9978], ["Te", 0.6772, 0.0189, 0.1425], ["O", 0.8133, 0.8935, 0.5221], ["O", 0.8542, 0.2121, 0.6122], ["O", 0.343, 0.3822, 0.5645], ["O", 0.3684, 0.3771, 0.362], ["Hf", 0.2463, 0.5917, 0.65], ["Zr", 0.5842, 0.2284, 0.4218], ["Zr", 0.0926, 0.7778, 0.6662], ["O", 0.5969, 0.3841, 0.4642], ["Zr", 0.9374, 0.4147, 0.6012], ["O", 0.9668, 0.454, 0.7843], ["O", 0.8444, 0.2834, 0.2753], ["Zr", 0.281, 0.7301, 0.5325], ["Hf", 0.0717, 0.3759, 0.7568], ["O", 0.8955, 0.0962, 0.471], ["O", 0.1657, 0.1395, 0.6638], ["O", 0.0059, 0.6617, 0.3618], ["Zr", 0.5954, 0.4458, 0.7942], ["O", 0.9807, 0.1176, 0.2814], ["O", 0.6099, 0.5491, 0.6468], ["Zr", 0.9648, 0.2752, 0.3233], ["O", 0.5626, 0.2147, 0.6032], ["Zr", 0.6647, 0.768, 0.47], ["O", 0.9335, 0.6414, 0.7126], ["O", 0.3795, 0.9289, 0.7843], ["O", 0.3001, 0.1716, 0.4586], ["O", 0.9936, 0.7727, 0.8201], ["O", 0.9042, 0.9932, 0.6153], ["Zr", 0.5508, 0.4696, 0.3962], ["O", 0.7152, 0.2274, 0.7312], ["O", 0.7637, 0.2749, 0.4302], ["Hf", 0.7426, 0.0884, 0.4325], ["O", 0.6759, 0.6472, 0.773], ["O", 0.8482, 0.4577, 0.5368], ["O", 0.9961, 0.3665, 0.5293], ["O", 0.7354, 0.8622, 0.2992], ["O", 0.6354, 0.0167, 0.7945], ["O", 0.3944, 0.5425, 0.6464], ["O", 0.2354, 0.9411, 0.8799], ["O", 0.684, 0.9938, 0.6966], ["Hf", 0.8223, 0.1703, 0.6914], ["Hf", 0.5381, 0.1253, 0.7696], ["Zr", 0.5416, 0.876, 0.6448], ["O", 0.8518, 0.5412, 0.4411], ["O", 0.3659, 0.7387, 0.4619], ["O", 0.9905, 0.8132, 0.4379], ["O", 0.7964, 0.5211, 0.8028], ["O", 0.0987, 0.5898, 0.6074], ["Zr", 0.3014, 0.3516, 0.6717], ["O", 0.8006, 0.4371, 0.6409], ["Zr", 0.3486, 0.5536, 0.4552], ["Zr", 0.5126, 0.564, 0.5804], ["O", 0.4742, 0.7523, 0.711], ["O", 0.1012, 0.979, 0.5176], ["O", 0.8422, 0.1075, 0.3643], ["O", 0.1209, 0.4647, 0.2945], ["O", 0.6822, 0.6081, 0.3453], ["Zr", 0.9711, 0.9687, 0.4629], ["O", 0.5239, 0.647, 0.4067], ["O", 0.1009, 0.5922, 0.4472], ["O", 0.497, 0.8216, 0.3404], ["Zr", 0.8328, 0.4446, 0.726], ["O", 0.2279, 0.5346, 0.7295], ["O", 0.7102, 0.6297, 0.4473], ["Zr", 0.4331, 0.8688, 0.401], ["O", 0.1682, 0.7985, 0.5102], ["Zr", 0.7391, 0.5289, 0.5076], ["O", 0.223, 0.2973, 0.254], ["O", 0.49, 0.157, 0.4972], ["Hf", 0.8889, 0.9734, 0.3363], ["O", 0.2278, 0.7352, 0.6921], ["O", 0.058, 0.1626, 0.5546], ["O", 0.4028, 0.9316, 0.5313], ["Zr", 0.93, 0.4332, 0.462], ["O", 0.4191, 0.1153, 0.7176], ["O", 0.1893, 0.3562, 0.4639], ["O", 0.6476, 0.4077, 0.7202], ["O", 0.4501, 0.4719, 0.7361], ["O", 0.0003, 0.5405, 0.8982], ["Zr", 0.0915, 0.0227, 0.597], ["O", 0.4203, 0.2895, 0.6549], ["Zr", 0.2862, 0.0033, 0.5028], ["Zr", 0.157, 0.3529, 0.5466], ["O", 0.2135, 0.9441, 0.6251], ["Zr", 0.2192, 0.2527, 0.4105], ["O", 0.6223, 0.9018, 0.4444], ["Zr", 0.1935, 0.9085, 0.803], ["O", 0.6572, 0.974, 0.5822], ["O", 0.9764, 0.8218, 0.6139], ["Zr", 0.8012, 0.8033, 0.6088], ["O", 0.6054, 0.7476, 0.6226], ["O", 0.2502, 0.7586, 0.3685], ["O", 0.1283, 0.2889, 0.3522], ["O", 0.777, 0.7658, 0.6879], ["O", 0.2074, 0.3041, 0.7422], ["O", 0.5644, 0.0592, 0.4014], ["O", 0.5096, 0.6582, 0.5138], ["O", 0.9806, 0.395, 0.3853], ["O", 0.5605, 0.3222, 0.3649], ["O", 0.9234, 0.9388, 0.7638], ["O", 0.5768, 0.4293, 0.5604], ["O", 0.8174, 0.8609, 0.4077], ["O", 0.4744, 0.9951, 0.6331], ["O", 0.5545, 0.2641, 0.812], ["O", 0.722, 0.6618, 0.5513], ["O", 0.3689, 0.7403, 0.604], ["O", 0.3148, 0.1397, 0.566], ["O", 0.963, 0.1854, 0.7373], ["Hf", 0.3832, 0.0995, 0.6409], ["O", 0.7258, 0.1355, 0.5117], ["Zr", 0.124, 0.5686, 0.3588], ["O", 0.3902, 0.653, 0.8125], ["O", 0.157, 0.3998, 0.8259], ["Zr", 0.8489, 0.0817, 0.5525], ["O", 0.0627, 0.0708, 0.3994], ["Zr", 0.5687, 0.0778, 0.5568], ["Zr", 0.5768, 0.7175, 0.3281], ["Zr", 0.6134, 0.386, 0.6398], ["Zr", 0.2781, 0.4397, 0.3088], ["O", 0.9476, 0.8401, 0.3249], ["O", 0.4232, 0.431, 0.4625], ["Zr", 0.0842, 0.0866, 0.7416], ["Zr", 0.5781, 0.6522, 0.7036], ["Zr", 0.1314, 0.7714, 0.427], ["Hf", 0.9851, 0.6024, 0.8277], ["Zr", 0.8563, 0.6865, 0.3849], ["Hf", 0.423, 0.296, 0.515], ["O", 0.1665, 0.713, 0.8031], ["O", 0.1907, 0.0725, 0.7949], ["O", 0.2979, 0.9439, 0.4282], ["Zr", 0.3387, 0.4729, 0.8028], ["O", 0.271, 0.543, 0.381], ["O", 0.0946, 0.8874, 0.724], ["O", 0.4617, 0.4432, 0.8418], ["O", 0.9498, 0.3805, 0.6885], ["Zr", 0.8702, 0.7589, 0.7571], ["O", 0.4444, 0.5827, 0.2843], ["O", 0.2575, 0.55, 0.5283], ["O", 0.159, 0.3971, 0.6286], ["Zr", 0.3262, 0.7404, 0.7654], ["H", 0.0174, 0.8414, 0.3069], ["H", 0.2816, 0.2818, 0.2347], ["H", 0.0691, 0.1622, 0.2698], ["H", 0.798, 0.3038, 0.2504], ["H", 0.2296, 0.0073, 0.8979], ["H", 0.592, 0.9412, 0.8157], ["H", 0.0295, 0.4808, 0.8962], ["H", 0.6571, 0.9923, 0.7582]]}, "structure_after_r2scan": {"lattice_angstrom": [[12.271, 0.0, 0.0], [-6.135, 10.627, 0.0], [0.0, 0.0, 24.883]], "sites_fractional": [["Mo", 0.1922, 0.7466, 0.0742], ["Te", 0.8583, 0.4119, 0.0049], ["Te", 0.8612, 0.415, 0.145], ["Mo", 0.3623, 0.0842, 0.0742], ["Te", 0.0281, 0.749, 0.0012], ["Te", 0.0287, 0.7486, 0.1475], ["Mo", 0.1923, 0.2465, 0.074], ["Te", 0.8619, 0.9154, 0.0033], ["Te", 0.8613, 0.9145, 0.146], ["Mo", 0.3637, 0.5858, 0.0742], ["Te", 0.0281, 0.2488, 0.0013], ["Te", 0.0296, 0.2491, 0.1477], ["Mo", 0.531, 0.9139, 0.0747], ["Te", 0.1963, 0.5822, 0.0022], ["Te", 0.1962, 0.5826, 0.1471], ["Mo", 0.5324, 0.4145, 0.0737], ["Te", 0.1946, 0.0814, 0.002], ["Te", 0.195, 0.0818, 0.1467], ["Mo", 0.6921, 0.7457, 0.0743], ["Te", 0.3625, 0.4156, 0.0026], ["Te", 0.364, 0.4163, 0.144], ["Mo", 0.8627, 0.0849, 0.0748], ["Te", 0.5291, 0.7489, 0.0011], ["Te", 0.5291, 0.7484, 0.1478], ["Mo", 0.6896, 0.2428, 0.0755], ["Te", 0.3625, 0.9148, 0.0028], ["Te", 0.3617, 0.915, 0.1456], ["Mo", 0.8621, 0.5855, 0.0745], ["Te", 0.5287, 0.247, 0.0011], ["Te", 0.5269, 0.2478, 0.1477], ["Mo", 0.0302, 0.9142, 0.0746], ["Te", 0.696, 0.5822, 0.0011], ["Te", 0.6948, 0.5816, 0.1472], ["Mo", 0.0314, 0.4145, 0.0747], ["Te", 0.695, 0.0811, 0.0021], ["Te", 0.6948, 0.0797, 0.1481], ["O", 0.8117, 0.8738, 0.52], ["O", 0.844, 0.1957, 0.6101], ["O", 0.3272, 0.3515, 0.5734], ["O", 0.3645, 0.3859, 0.3792], ["Hf", 0.2337, 0.581, 0.6511], ["Zr", 0.5708, 0.2104, 0.4206], ["Zr", 0.0875, 0.7546, 0.6611], ["O", 0.592, 0.3681, 0.4645], ["Zr", 0.94, 0.4026, 0.6006], ["O", 0.9627, 0.4399, 0.7848], ["O", 0.8486, 0.2719, 0.2713], ["Zr", 0.2946, 0.7217, 0.5284], ["Hf", 0.0656, 0.3601, 0.7563], ["O", 0.8884, 0.0752, 0.4687], ["O", 0.164, 0.1205, 0.6601], ["O", 0.0013, 0.645, 0.3601], ["Zr", 0.5947, 0.4324, 0.7944], ["O", 0.9852, 0.1015, 0.2813], ["O", 0.5591, 0.5032, 0.6447], ["Zr", 0.9624, 0.2572, 0.3203], ["O", 0.5593, 0.1935, 0.605], ["Zr", 0.6562, 0.7562, 0.4691], ["O", 0.9297, 0.6215, 0.711], ["O", 0.3766, 0.9123, 0.7893], ["O", 0.314, 0.1731, 0.4559], ["O", 0.9849, 0.7581, 0.8165], ["O", 0.899, 0.9782, 0.6137], ["Zr", 0.5513, 0.4615, 0.4017], ["O", 0.7059, 0.2092, 0.7299], ["O", 0.7531, 0.2585, 0.4285], ["Hf", 0.739, 0.0761, 0.4298], ["O", 0.6721, 0.6334, 0.7706], ["O", 0.8533, 0.4526, 0.5346], ["O", 0.9869, 0.3466, 0.5242], ["O", 0.7335, 0.8452, 0.2967], ["O", 0.6363, 0.9993, 0.7938], ["O", 0.3679, 0.5224, 0.6423], ["O", 0.2133, 0.931, 0.8762], ["O", 0.6782, 0.9772, 0.6948], ["Hf", 0.8148, 0.1551, 0.69], ["Hf", 0.5342, 0.1043, 0.771], ["Zr", 0.5372, 0.8553, 0.6439], ["O", 0.8388, 0.5204, 0.4376], ["O", 0.3613, 0.7212, 0.4546], ["O", 0.9859, 0.7925, 0.4384], ["O", 0.7912, 0.5043, 0.8028], ["O", 0.0799, 0.5909, 0.615], ["Zr", 0.3205, 0.342, 0.6695], ["O", 0.7952, 0.4156, 0.6397], ["Zr", 0.3464, 0.537, 0.4506], ["Zr", 0.4951, 0.5458, 0.5735], ["O", 0.471, 0.7346, 0.7109], ["O", 0.1038, 0.9699, 0.5133], ["O", 0.838, 0.0907, 0.3616], ["O", 0.1201, 0.447, 0.2924], ["O", 0.6765, 0.5896, 0.3468], ["Zr", 0.9625, 0.9447, 0.4619], ["O", 0.5227, 0.6343, 0.4071], ["O", 0.092, 0.5747, 0.4431], ["O", 0.4942, 0.8028, 0.3371], ["Zr", 0.8295, 0.4297, 0.7258], ["O", 0.2161, 0.5229, 0.7297], ["O", 0.7087, 0.6192, 0.4492], ["Zr", 0.4304, 0.8545, 0.3956], ["O", 0.1748, 0.784, 0.5079], ["Zr", 0.7338, 0.512, 0.5084], ["O", 0.2413, 0.2762, 0.265], ["O", 0.4886, 0.1422, 0.4985], ["Hf", 0.8861, 0.956, 0.3347], ["O", 0.2328, 0.732, 0.6927], ["O", 0.053, 0.1495, 0.5536], ["O", 0.4114, 0.9175, 0.5255], ["Zr", 0.9217, 0.4167, 0.4587], ["O", 0.4117, 0.0791, 0.7179], ["O", 0.1941, 0.3381, 0.464], ["O", 0.6472, 0.4011, 0.7191], ["O", 0.4433, 0.4551, 0.7357], ["O", 0.0016, 0.555, 0.9011], ["Zr", 0.0891, 0.0064, 0.5945], ["O", 0.419, 0.2566, 0.6595], ["Zr", 0.2885, 0.9876, 0.5018], ["Zr", 0.1487, 0.3397, 0.5449], ["O", 0.2077, 0.9224, 0.6204], ["Zr", 0.2055, 0.2264, 0.4102], ["O", 0.6201, 0.8895, 0.4393], ["Zr", 0.1842, 0.8947, 0.7995], ["O", 0.6561, 0.9557, 0.581], ["O", 0.9711, 0.808, 0.6101], ["Zr", 0.7951, 0.7881, 0.6059], ["O", 0.5972, 0.7257, 0.6226], ["O", 0.2446, 0.7453, 0.3652], ["O", 0.1268, 0.2748, 0.3523], ["O", 0.7653, 0.7203, 0.6806], ["O", 0.1994, 0.294, 0.7324], ["O", 0.5587, 0.0449, 0.3983], ["O", 0.508, 0.6751, 0.517], ["O", 0.9731, 0.3771, 0.3817], ["O", 0.5441, 0.3088, 0.3667], ["O", 0.9131, 0.9193, 0.7501], ["O", 0.5768, 0.4051, 0.561], ["O", 0.8134, 0.8421, 0.4048], ["O", 0.4682, 0.9716, 0.6293], ["O", 0.5489, 0.2469, 0.8089], ["O", 0.7039, 0.6376, 0.5533], ["O", 0.3598, 0.7232, 0.603], ["O", 0.3112, 0.1198, 0.5655], ["O", 0.9534, 0.1681, 0.7369], ["Hf", 0.3778, 0.0731, 0.6414], ["O", 0.7238, 0.1192, 0.5095], ["Zr", 0.1144, 0.5531, 0.3549], ["O", 0.382, 0.6353, 0.8131], ["O", 0.1525, 0.3747, 0.8241], ["Zr", 0.8472, 0.0688, 0.5512], ["O", 0.0543, 0.0482, 0.3978], ["Zr", 0.5714, 0.0636, 0.5568], ["Zr", 0.578, 0.7013, 0.3263], ["Zr", 0.6095, 0.366, 0.6394], ["Zr", 0.2773, 0.4279, 0.3109], ["O", 0.9437, 0.8215, 0.3244], ["O", 0.446, 0.451, 0.4843], ["Zr", 0.0753, 0.0765, 0.7356], ["Zr", 0.5718, 0.6324, 0.7017], ["Zr", 0.1303, 0.7566, 0.425], ["Hf", 0.9812, 0.5907, 0.8273], ["Zr", 0.8521, 0.6693, 0.3846], ["Hf", 0.4195, 0.2795, 0.5191], ["O", 0.1602, 0.699, 0.8015], ["O", 0.1774, 0.0577, 0.7888], ["O", 0.2927, 0.934, 0.426], ["Zr", 0.3338, 0.4574, 0.8025], ["O", 0.262, 0.5316, 0.3789], ["O", 0.0898, 0.8629, 0.7214], ["O", 0.4591, 0.4293, 0.8404], ["O", 0.9412, 0.3603, 0.6892], ["Zr", 0.8674, 0.7418, 0.7525], ["O", 0.4444, 0.5638, 0.2851], ["O", 0.2593, 0.535, 0.5237], ["O", 0.1199, 0.4011, 0.6175], ["Zr", 0.3224, 0.7281, 0.7671], ["H", 0.004, 0.8158, 0.3017], ["H", 0.294, 0.2794, 0.2356], ["H", 0.0751, 0.1435, 0.2715], ["H", 0.826, 0.3095, 0.2426], ["H", 0.1947, 0.9839, 0.8984], ["H", 0.6042, 0.9287, 0.8181], ["H", 0.0486, 0.514, 0.9107], ["H", 0.6557, 0.9726, 0.7579]]}, "definitions": "The barrier for holes is the channel's valence edge less the insulator's, and that for electrons is the insulator's conduction edge less the channel's. By our own rule, the glass's valence edge passes over one filled level for every 20 anions, which in oxides usually puts it 0.2 to 0.7 eV under the highest, and with nitrogen can put it further. Its conduction edge passes over up to as many empty levels that are spread over fewer than ten atoms.", "run_times": ["r²SCAN and HSE06 on the channel in our DFT code, 2 runs (3 to 12 atoms): 17 to 235 s each on 16 vCPUs (AMD EPYC, Intel Xeon).", "melt, quench and vibrations of the glass with PET-MAD, 6 runs (105 atoms): 776 to 2,480 s each on 4 vCPUs (AMD EPYC, Intel Xeon).", "r²SCAN relaxation of the glass in our DFT code, 6 runs (105 atoms): 126 to 591 s each on 16 vCPUs (AMD EPYC, Intel Xeon).", "levels of the glass in our DFT code, once with HSE06 and twice with dielectric-dependent PBE0, 6 runs (105 atoms): 230 to 538 s each on 16 vCPUs (AMD EPYC, Intel Xeon).", "melt and quench of the film with PET-MAD, 16 runs (147 atoms): 1,835 to 2,828 s each on 4 vCPUs (AMD EPYC).", "relaxation of the sheet on the film with PET-MAD and D3, 16 runs (183 atoms): 427 to 853 s each on 4 vCPUs (AMD EPYC).", "r²SCAN+rVV10 relaxation of the stack in our DFT code, 16 runs (183 atoms): 110 to 487 s each on 16 vCPUs (AMD EPYC, Intel Xeon)."]}